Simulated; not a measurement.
{"formula": "K3NpO4", "space_group": "P2/c", "property": "band gap", "method": {"name": "HSE06, without phonons or spin–orbit coupling", "program": "dft", "known_error": "We have no test on such magnets, and in our tests on four magnetic dioxides of actinides HSE06 missed the measured gap by 0.3 eV on average."}, "notes": ["The least direct gap is taken within one spin.", "Spin–orbit coupling, which is left out, splits a partly filled f shell, and may change this gap markedly.", "Coordinates of k are in the reciprocal axes of the conventional cell.", "The remaining notes are on the crystal's structure and ground state.", "A partly filled 5f shell has several states in r²SCAN, and a calculation can end in one that is up to 0.1 eV per atom above the lowest, with another gap and another ranking of the magnetic orders.", "The ground state's moments on neptunium are the spins alone, without the orbital moments that spin–orbit coupling brings. The real moments on neptunium, and their order, may be quite different, or they may vanish.", "r²SCAN puts the filled 5f levels of neptunium too high and the empty ones too low, so the real gap may be much wider than r²SCAN's, as it was by 1.5 to 2 eV in our tests of three dioxides.", "r²SCAN can choose the wrong magnetic order, or give one to a crystal that really has none."], "caution": "The crystal's structure or ground state is in some doubt; see the notes after the results.", "values": {"band_gap_eV": 3.14, "gap_type": "indirect", "valence_top_at": "Γ", "conduction_bottom_at": "zone-boundary point k = (0, 0.5, 0)", "least_direct_gap_eV": 3.17, "least_direct_gap_at": "Γ", "band_gap_with_spin_orbit_eV": null}, "structure": {"cell": {"a": 6.563, "b": 7.388, "c": 6.251, "beta": 109.74}, "sites": [["K", "2e", 0, 0.1206, 0.25], ["K", "2e", 0, 0.63, 0.25], ["K", "2f", 0.5, 0.3846, 0.25], ["Np", "2f", 0.5, 0.8845, 0.25], ["O", "4g", 0.2933, 0.3099, 0.563], ["O", "4g", 0.317, 0.0873, 0.0139]], "relaxed_in": "r²SCAN", "starting_structure": "a calculated one from the Alexandria database"}, "ground_state": {"method": "r²SCAN", "program": "dft", "energy_above_hull_meV_per_atom": 0, "band_gap_eV": 1.19, "band_gap_with_spin_orbit_eV": 1.09, "magnetic_order": "ferromagnetic", "kind_of_order_is_decided_in_this_method": false}, "notes_on_the_results": {"notes": ["Both edges belong to the majority spin.", "HSE06 with spin–orbit coupling isn't set up here for magnets. The change that the coupling makes in r²SCAN would leave a gap of 3.04 eV, but what it does to this partly filled shell there needn't hold in HSE06.", "The remaining notes are on the crystal's structure and ground state.", "Learned potentials relaxed some other structures of this formula and put them higher, and DFT didn't calculate them, so one may still be lower.", "The magnetic order is undecided, since the lowest states are too close to rank with confidence."]}, "run_times": {"this_property": ["HSE06 single point with band energies, 2 runs (16 atoms, 36 k-points, bands at 9 k-points, spin-polarised): 4.9 to 6.1 min each on 16 vCPUs.", "PBEsol+U single point, 2 runs (16 atoms, 8 k-points, spin-polarised): 13 to 27 s each on 4 vCPUs (Intel Xeon).", "PBEsol+U search for the lowest filling of the orbitals (16 atoms, 8 k-points, spin-polarised, light settings): 69 s on 4 vCPUs (Intel Xeon).", "Together these used 3.0 vCPU-hours."]}}